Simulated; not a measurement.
{"formula": "Sc2SbSe", "space_group": "Pmmn", "property": "surface energy and work function", "of": {"face": "(0 1 1)", "termination": "Se, with Sc at 0.32 Å beneath it as cut"}, "method": {"name": "r²SCAN on a slab", "program": "dft", "known_error": "In our r²SCAN tests, work functions were 0.2 eV too low on average and up to 0.7 (37 faces of 16 crystals), and five elements' mean surface energies within 21% of measurement; compounds' are untested."}, "notes": ["The surface stress is rough: in our test on one face of a metal, it went from 0.8 to 1.9 N/m with the mesh and the thickness.", "The cut breaks 10.3 Sc–Se (2.82 Å), 5.2 Sc–Sb (2.92 Å) and 5.2 Sc–Sc (3.30 Å) bonds per nm², for the two new faces together.", "The slab is bare and stoichiometric. A learned potential (PET-OMat) chose its cut and starting positions, from which r²SCAN relaxed it. A reconstruction may have been missed, and no other thickness was tried.", "The values leave out spin–orbit coupling."], "caution": "The crystal's structure or ground state is in some doubt; see the notes after the results.", "values": {"surface_energy_J_per_m2": 0.84, "work_function_eV": 3.24, "tensile_surface_stress_averaged_over_directions_N_per_m": 0.9, "outer_atoms_move_out_from_slab_middle_A": {"Se": -0.05}}, "structure": {"origin_choice": 2, "cell": {"a": 4.016, "b": 6.66, "c": 6.992}, "sites": [["Sc", "4e", 0.25, 0.0021, 0.2383], ["Sb", "2a", 0.25, 0.25, 0.5827], ["Se", "2b", 0.25, 0.75, 0.9197]], "relaxed_in": "r²SCAN", "starting_structure": "a calculated one from the Open Quantum Materials Database", "slab": {"atoms": 24, "thickness_A": 14.5, "surface_cell": {"a": 4.02, "b": 9.66, "gamma": 90.0}}}, "ground_state": {"method": "r²SCAN", "program": "dft", "energy_above_hull_meV_per_atom": 33, "magnetic_order": "none"}, "notes_on_the_results": {"notes": ["The remaining notes are on the crystal's structure and ground state.", "The crystal lies 33 meV per atom above another structure of this formula, one built by analogy with a form of Sc₂SbS, in space group Pnma."]}, "run_times": {"this_property": ["The learned potential PET-OMat, first guess at the structure, which DFT may not use (8 atoms): 9 s on 4 vCPUs (AMD EPYC).", "The learned potential PET-OMat, screening and relaxations of candidate slabs, 3 runs (at most 112 atoms): from 33 s (1 face) to 3.2 min (14 faces) on 16 vCPUs (AMD EPYC), summing to 4.4 min.", "r²SCAN relaxation in a fixed cell, 2 runs (cell with vacuum): 34 s (16 atoms, 54 k-points, 4 steps) and 4.8 min (24 atoms, 36 k-points, 5 steps) on 4 vCPUs.", "r²SCAN relaxation in a fixed cell (24 atoms, 30 k-points, cell with vacuum, 4 steps): 4 s on one H100 GPU.", "r²SCAN single point, 5 runs: from 39 s (8 atoms, 1,176 k-points) to 3.2 min (24 atoms, 63 k-points, cell with vacuum) on 4 vCPUs, summing to 8.6 min.", "r²SCAN single point (24 atoms, 84 k-points, cell with vacuum): 35 s on 16 vCPUs (AMD EPYC).", "Together these used 2.3 vCPU-hours and 4 s of an H100.", "These runs were for 3 cuts of its faces together."]}}